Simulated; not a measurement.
{"reaction": "In(NEt2)3 + H2O → In(NEt2)2(OH) + HNEt2", "what": "Exchange of NEt2 in tris(diethylamido)indium with H2O, in the gas", "ligands": {"NEt2": "diethylamido", "OH": "hydroxo"}, "about": "Each species is calculated as one uncharged molecule in vacuum, in its lowest form found, whatever its form in a real solid, liquid or vapour. Molecules are chosen to fill series, and some have never been made.", "series": ["Exchange of NEt2 in M(NEt2)3 with H2O, in the gas", "Exchange of X in InX3 with H2O, in the gas", "Exchange of NEt2 in In(NEt2)3 with a co-reactant, in the gas"], "method": {"program": "The DFT code, in Gaussian basis sets, with all electrons and scalar relativity (X2C).", "structures": "Shapes, conformers and spins were searched with the learned potential OrbMol-v2. The lowest few of each spin were then relaxed in PBE0-D3(BJ), which also gave the harmonic vibrations. That used x2c-TZVPPall on C and H, and the energies' basis on other atoms.", "energies": "Single points on those structures, each with a search for lower electronic states, in x2c-TZVPPall (quadruple zeta from K on) with added diffuse functions, and with no counterpoise correction. Open shells are unrestricted, and so is a singlet where that lowers it. Each species has the spin that is lowest in ωB97M-V, which is the main method. ωB97M(2) is a double hybrid.", "CCSD(T)": "On restricted Hartree–Fock orbitals, in x2c-TZVPPall, plus MP2's change on going to x2c-QZVPPall with added diffuse functions. Hf to Hg instead have cc-pwCVTZ-PP and cc-pwCVQZ-PP, with core potentials. The valence is correlated, with any shells just under it, and the rest is frozen. It isn't extrapolated to a complete basis.", "thermal_terms": "An ideal gas at 1 bar, of rigid rotors with PBE0-D3(BJ)'s unscaled harmonic vibrations. The entropy of modes under about 100 cm⁻¹ is damped by Grimme's formula. Only one conformer counts, so entropies and free energies of floppy molecules are rough. All the methods share these terms, and the spin–orbit shift.", "charges_and_bond_orders": "Intrinsic charges and spin populations come from the DFT code's own form of intrinsic atomic orbitals, and bond orders are Wiberg–Mayer indices in similar orbitals.", "spin_orbit_coupling": "Its shift is that of self-consistent two-component PBE0, in a triple-zeta basis with spin–orbit core potentials on heavy atoms. A light degenerate radical has its first-order lowering instead, and a free F, Cl or Br atom has its hydride's shift plus that lowering (an atom's from the DFT code's built-in PBE atom)."}, "check_against_measurements": "This reaction counts as unchecked, as the check had too few cases like it. On 30 measured exchange enthalpies (nearly all the mean, per ligand, of replacing all of a centre's halides, methyls or hydrides with HF or water), ωB97M-V is off by a mean of 5 kJ/mol (11%), and passes the marks that were set beforehand.", "check_of_the_search": "Of 139 random reactions that were searched again, with 2.5 times the effort and other random starts, 0 of 263 species and 2 of 32 saddles came out over 4 kJ/mol lower. The largest fall in a barrier was 41 kJ/mol (13%). The reaction enthalpies moved by a mean of 0.1 kJ/mol (0.04%). That leaves out 1 whose repeat hadn't ended.", "products_less_reactants": {"enthalpy_at_298_K_kJ_per_mol": {"ωB97M-V": -24.1, "PBE0-D3(BJ)": -23.2, "r²SCAN-D4": -30.4, "ωB97M(2)": -25.8, "CCSD(T)": -20.8}, "agreement": "The 5 values agree on its sign. They span 10 kJ/mol, or 40% of ωB97M-V's.", "its_parts_kJ_per_mol": {"ωB97M-V electronic energy": -27.8, "spin–orbit shift": 0.1, "PBE0-D3(BJ) zero-point energy": 8.0, "heating to 298 K": -4.5}, "PBE0-D3(BJ)_entropy_at_298_K_J_per_mol_K": 43, "ωB97M-V_Gibbs_energy_at_1_bar_kJ_per_mol": {"298 K": -37, "500 K": -48, "700 K": -59}, "D3(BJ)_dispersion's_part_of_PBE0's_value_kJ_per_mol": 21.8}, "barrier": {"path": "One step, in the reactant's spin, in which one molecule of the co-reactant binds to the centre, and passes a hydrogen to the leaving ligand's donor atom. No other mechanism was searched, and one may be faster. Any complex of the two reactants isn't calculated here. Where a Lewis acid meets a base such as NH3 or H2O, the barrier from their complex can be higher by 100 kJ/mol or more.", "search": "It's the lowest found in 48 tries with the learned potential OrbMol-v2, refined in PBE0-D3(BJ). Only the potential's own saddle, which lies close by, was followed downhill to both sides.", "check_against_measurements": "This kind of step is unchecked, as the check had no such case. A check on 9 measured activation energies (of β-hydride elimination from alkyls of B, Al and Ga, and of the decay of SiH4, Si2H6 and GeH4) missed its marks, as only 5 gave a saddle in PBE0. With ωB97M-V added for such saddles, 9 of the same cases give one, and ωB97M-V is off by a mean of 10 kJ/mol (6.3%), and most on Si2H6, whose saddle lies under its products. Its changes between like molecules are 83% off, and too few are clear for a verdict.", "notes": ["The saddle lies below the separate reactants, which first bind to each other.", "In enthalpy the saddle lies below the separate products, so parting those takes more than this barrier."], "from_the_separate_reactants_to_the_saddle_without_tunnelling": {"enthalpy_at_298_K_kJ_per_mol": {"ωB97M-V": -53.2, "PBE0-D3(BJ)": -55.0, "r²SCAN-D4": -63.7, "ωB97M(2)": -50.5}, "agreement": "The 4 values agree on its sign. They span 13 kJ/mol, or 25% of ωB97M-V's.", "its_parts_kJ_per_mol": {"ωB97M-V electronic energy": -49.2, "spin–orbit shift": 0.1, "PBE0-D3(BJ) zero-point energy": 2.3, "heating to 298 K": -6.4}, "PBE0-D3(BJ)_entropy_at_298_K_J_per_mol_K": -170, "ωB97M-V_Gibbs_energy_at_1_bar_kJ_per_mol": {"298 K": -2, "500 K": 32, "700 K": 65}, "D3(BJ)_dispersion's_part_of_PBE0's_value_kJ_per_mol": -15.2}, "saddle_in_PBE0-D3(BJ)": {"imaginary_wavenumber_cm⁻¹": 565, "breaking": [{"bond": "O–H", "length_Å": 1.122, "order": 0.51}, {"bond": "In–N", "length_Å": 2.171, "order": 0.6}], "forming": [{"bond": "N–H", "length_Å": 1.429, "order": 0.33}, {"bond": "In–O", "length_Å": 2.282, "order": 0.33}], "moving_hydrogen's_intrinsic_charge_e": 0.34, "centre's_intrinsic_charge_e": 1.03, "atoms_Å": "In 0.000 0.000 0.000; C -1.655 -3.153 0.642; C -0.395 -2.721 1.373; N 0.579 -2.017 0.554; C 1.261 -2.894 -0.385; C 2.459 -2.226 -1.028; H -2.196 -2.279 0.269; H -2.326 -3.695 1.313; H -1.430 -3.807 -0.202; H 0.088 -3.602 1.819; H -0.683 -2.070 2.204; H 0.583 -3.259 -1.167; H 1.596 -3.788 0.162; H 2.940 -2.907 -1.733; H 3.195 -1.934 -0.278; H 2.170 -1.325 -1.576; C -0.645 -1.203 -2.956; C -0.291 0.265 -3.028; N 0.436 0.740 -1.876; C 0.693 2.158 -1.979; C 1.421 2.715 -0.775; H -1.184 -1.514 -3.852; H -1.298 -1.418 -2.101; H 0.248 -1.820 -2.865; H 0.322 0.437 -3.926; H -1.217 0.847 -3.194; H -0.240 2.733 -2.134; H 1.300 2.339 -2.879; H 0.797 2.670 0.125; H 1.678 3.764 -0.928; H 2.339 2.158 -0.580; C -0.484 2.074 3.160; C -1.161 0.782 2.708; N -1.445 0.682 1.299; C -2.476 1.587 0.854; C -2.964 1.261 -0.542; H -1.105 2.944 2.943; H 0.470 2.216 2.645; H -0.294 2.062 4.236; H -2.100 0.667 3.274; H -0.534 -0.065 3.009; H -3.325 1.516 1.552; H -2.165 2.646 0.874; H -3.782 1.921 -0.835; H -2.168 1.386 -1.281; H -3.322 0.229 -0.595; O 1.839 -0.077 1.349; H 1.464 -1.129 1.241; H 1.760 0.238 2.250"}}, "rates": {"method": "Transition-state theory for this one path, with no tunnelling or recrossing, for a free precursor molecule in 100 Pa of the co-reactant. It's capped where the step or its reverse would outrun the collisions of hard spheres 5 Å across. Where the two bind by over about 90 kJ/mol, most of the precursor can be held as their complex, and reacts more slowly than this. It's the forward rate alone, in the high-pressure limit, so a small molecule at a reactor's pressure can be far slower, and a surface far faster. The rates aren't checked against measurements, and an error of 10 kJ/mol changes one 8-fold at 300 °C. The methods share their entropies, whose error can be tenfold too, and isn't in the spread.", "200 °C": {"log10_of_the_rate_per_s": {"ωB97M-V": 7.0, "PBE0-D3(BJ)": 7.0, "r²SCAN-D4": 7.0, "ωB97M(2)": 6.7}, "spread_across_methods_in_powers_of_ten": 0.3, "at the cap that the reactants' meeting sets": ["ωB97M-V", "PBE0-D3(BJ)", "r²SCAN-D4"]}, "300 °C": {"log10_of_the_rate_per_s": {"ωB97M-V": 6.1, "PBE0-D3(BJ)": 6.2, "r²SCAN-D4": 6.9, "ωB97M(2)": 5.8}, "spread_across_methods_in_powers_of_ten": 1.1, "at the cap that the reactants' meeting sets": ["r²SCAN-D4"], "in_ωB97M-V": {"set_by": "the saddle", "ΔH_kJ_per_mol": -53, "log10_of_the_prefactor_of_exp(−ΔH/RT)_per_s": 1.2}}, "400 °C": {"log10_of_the_rate_per_s": {"ωB97M-V": 5.4, "PBE0-D3(BJ)": 5.6, "r²SCAN-D4": 6.3, "ωB97M(2)": 5.2}, "spread_across_methods_in_powers_of_ten": 1.0, "in_ωB97M-V": {"set_by": "the saddle", "ΔH_kJ_per_mol": -53, "log10_of_the_prefactor_of_exp(−ΔH/RT)_per_s": 1.4}}}, "species": [{"species": "In(NEt2)3", "name": "tris(diethylamido)indium", "formula": "C12H30InN3", "spin": "singlet", "starts_relaxed": {"by the learned potential": 48, "by DFT, until clearly higher": 2}, "in_PBE0-D3(BJ)": {"bonds_to_the_centre": [{"ligand": "NEt2", "count": 2, "distances_Å": {"In–N": 2.035}, "bond_order": 0.89, "relaxed_force_constant_N_per_m": 243, "ligand's_intrinsic_charge_e": -0.32}, {"ligand": "NEt2", "count": 1, "distances_Å": {"In–N": 2.055}, "bond_order": 0.81, "relaxed_force_constant_N_per_m": 213, "ligand's_intrinsic_charge_e": -0.33}], "angles_degrees": {"N–In–N": [111, 124, 125]}, "centre's_charge_e": {"intrinsic": 0.97, "Bader": 1.59}, "dipole_moment_D": 0.62, "highest_filled_level_eV": -5.47, "orbital_gap_eV": 5.03, "zero_point_energy_kJ_per_mol": 1087.4, "entropy_at_298_K_J_per_mol_K": 673, "strongest_harmonic_infrared_bands_[cm⁻¹,km/mol]": [[1204, 168], [2914, 206], [2967, 282], [2979, 161], [3105, 215]], "atoms_Å": "In 0.000 0.000 0.000; C -1.259 -3.523 0.559; C -0.354 -2.634 1.404; N 0.591 -1.831 0.662; C 1.633 -2.590 0.013; C 2.810 -1.724 -0.386; H -1.871 -2.919 -0.116; H -1.932 -4.107 1.192; H -0.681 -4.223 -0.047; H 0.199 -3.266 2.115; H -0.983 -1.972 2.007; H 1.278 -3.142 -0.873; H 1.980 -3.361 0.719; H 3.590 -2.321 -0.863; H 3.238 -1.235 0.492; H 2.510 -0.947 -1.096; C -0.184 -1.195 -2.982; C 0.053 0.298 -3.031; N 0.560 0.835 -1.792; C 0.777 2.259 -1.868; C 1.475 2.807 -0.642; H -0.516 -1.567 -3.952; H -0.962 -1.458 -2.256; H 0.726 -1.730 -2.706; H 0.777 0.514 -3.832; H -0.883 0.800 -3.338; H -0.161 2.820 -2.034; H 1.399 2.465 -2.752; H 0.865 2.677 0.258; H 1.668 3.875 -0.746; H 2.431 2.301 -0.485; C 0.230 1.895 3.321; C -0.753 0.846 2.813; N -1.110 0.962 1.419; C -1.900 2.125 1.097; C -2.635 1.970 -0.220; H -0.162 2.906 3.194; H 1.177 1.830 2.779; H 0.438 1.750 4.384; H -1.668 0.895 3.423; H -0.322 -0.145 2.985; H -2.638 2.273 1.899; H -1.310 3.057 1.063; H -3.234 2.854 -0.443; H -1.935 1.836 -1.051; H -3.297 1.102 -0.188"}}, {"species": "H2O", "name": "water", "formula": "H2O", "smiles": "O", "spin": "singlet"}, {"species": "In(NEt2)2(OH)", "name": "bis(diethylamido)(hydroxo)indium", "formula": "C8H21InN2O", "spin": "singlet", "starts_relaxed": {"by the learned potential": 48, "by DFT, until clearly higher": 2}, "in_PBE0-D3(BJ)": {"bonds_to_the_centre": [{"ligand": "NEt2", "count": 1, "distances_Å": {"In–N": 2.019}, "bond_order": 0.89, "relaxed_force_constant_N_per_m": 261, "ligand's_intrinsic_charge_e": -0.3}, {"ligand": "NEt2", "count": 1, "distances_Å": {"In–N": 2.043}, "bond_order": 0.83, "relaxed_force_constant_N_per_m": 231, "ligand's_intrinsic_charge_e": -0.31}, {"ligand": "OH", "count": 1, "distances_Å": {"In–O": 1.997}, "bond_order": 0.78, "relaxed_force_constant_N_per_m": 279, "ligand's_intrinsic_charge_e": -0.49}], "angles_degrees": {"N–In–N": [134], "N–In–O": [106, 119]}, "centre's_charge_e": {"intrinsic": 1.11, "Bader": 1.66}, "dipole_moment_D": 2.49, "highest_filled_level_eV": -5.91, "orbital_gap_eV": 5.18, "zero_point_energy_kJ_per_mol": 759.6, "entropy_at_298_K_J_per_mol_K": 571, "strongest_harmonic_infrared_bands_[cm⁻¹,km/mol]": [[581, 90], [786, 96], [1204, 96], [2930, 113], [2980, 216]], "atoms_Å": "In 0.000 0.000 0.000; C -0.835 -2.745 2.494; C -0.037 -1.453 2.611; N 0.791 -1.142 1.465; C 1.922 -2.014 1.270; C 2.994 -1.380 0.408; H -1.522 -2.695 1.646; H -1.426 -2.920 3.396; H -0.182 -3.609 2.350; H 0.606 -1.510 3.502; H -0.726 -0.621 2.778; H 1.647 -2.991 0.837; H 2.349 -2.240 2.258; H 3.843 -2.054 0.278; H 3.352 -0.454 0.863; H 2.617 -1.142 -0.591; C 0.332 -2.236 -2.265; C 0.889 -0.910 -2.737; N 0.355 0.210 -2.001; C 0.767 1.477 -2.554; C 0.173 2.666 -1.832; H 0.720 -3.060 -2.866; H -0.758 -2.244 -2.339; H 0.607 -2.447 -1.226; H 1.994 -0.945 -2.707; H 0.631 -0.777 -3.798; H 0.454 1.514 -3.609; H 1.866 1.577 -2.567; H -0.918 2.629 -1.850; H 0.488 3.599 -2.301; H 0.494 2.711 -0.785; O -1.487 1.040 0.835; H -1.942 1.605 0.212"}}, {"species": "HNEt2", "name": "diethylamine", "formula": "C4H11N", "smiles": "CCNCC", "spin": "singlet"}], "run_times": ["search over shapes, conformers and spins, with the learned potential OrbMol-v2, 4 runs (3 to 46 atoms): 13 to 957 s each on 4 vCPUs (AMD EPYC).", "PBE0-D3(BJ) relaxations and vibrations, in the DFT code, 2 runs (33 to 46 atoms): 536 to 839 s each on 16 vCPUs (AMD EPYC, Intel Xeon).", "single points in four functionals, with PBE0's charges and bond orders, in the DFT code, 2 runs (33 to 46 atoms): 207 to 462 s each on 16 vCPUs (AMD EPYC).", "PBE0-D3(BJ) relaxations and vibrations, in the DFT code, 2 runs (3 to 16 atoms): 7 to 40 s each on 4 vCPUs (AMD EPYC).", "single points in four functionals, with PBE0's charges and bond orders, in the DFT code, 2 runs (3 to 16 atoms): 13 to 66 s each on 4 vCPUs (AMD EPYC).", "PBE0 single points without and with spin–orbit coupling, in the DFT code, 3 runs (33 to 49 atoms): 36 to 60 s each on 16 vCPUs (AMD EPYC).", "CCSD(T) in a triple-zeta basis, and MP2 in a quadruple-zeta one, in the DFT code, 2 runs (33 to 46 atoms): 78 to 217 s each on one H200.", "PBE0 single points without and with spin–orbit coupling, in the DFT code, 2 runs (3 to 16 atoms): 3 to 6 s each on 4 vCPUs (AMD EPYC).", "CCSD(T) in a triple-zeta basis, and MP2 in a quadruple-zeta one, in the DFT code (3 atoms): 3 s on 4 vCPUs (AMD EPYC).", "CCSD(T) in a triple-zeta basis, and MP2 in a quadruple-zeta one, in the DFT code (16 atoms): 30 s on 16 vCPUs (AMD EPYC).", "search for the saddle point, with the learned potential OrbMol-v2 (49 atoms): 2,848 s on 4 vCPUs (AMD EPYC).", "PBE0-D3(BJ) saddle search and vibrations, in the DFT code (49 atoms): 440 s on 32 vCPUs (Intel Xeon).", "single points in four functionals, with PBE0's charges and bond orders, in the DFT code (49 atoms): 340 s on 32 vCPUs (Intel Xeon)."]}